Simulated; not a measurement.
{"material": "amorphous Lu₀.₆Hf₀.₄O₁.₇ on GaN", "family": "amorphous insulators on GaN and silicon carbide", "design": {"channel": "GaN", "host": "Lu", "guest": "Hf", "share": 0.4, "nitrogen": 0}, "what": "one cell of amorphous Lu₀.₆Hf₀.₄O₁.₇", "formula": "Hf15Lu22O63", "method": "Quenched from the melt with the learned potential PET-MAD, which also gave the vibrations, and relaxed with its cell in r²SCAN (our DFT code). The gap with vibrations is from one snapshot, so its difference from the gap at rest is noisy. A gap is at Γ. It passes over one filled level for every 20 anions, and up to as many empty ones that are spread over fewer than ten atoms. The optical permittivity is from r²SCAN in VASP.", "check_against_measurements": {"summary": "Barriers for holes were compared with 18 photoemission values from three groups, mostly of simple oxides on GaN. A change of insulator within one group's values was 0.63 eV off, against 1.03 eV for predicting no change, but among the metal oxides alone it was hardly better than predicting no change. Barriers for electrons failed the same check (1.6 eV off, no better than no change), and oxynitrides, the interface's own dipole and the other properties are unchecked.", "properties": {"barrier for holes": {"bar": "missed, with an error in a change of 0.63 eV, where 0.5 was allowed and predicting no change gives 1.03", "least_change_taken_as_resolved": "0.65 eV"}}, "failed": {"barrier for electrons": "an error in a change of 1.63 eV, against a bar of 0.50 and 1.60 for predicting no change"}}, "known_limit": "Against 12 measured cases on GaN and SiC, ten of this method's conduction edges were within about 0.8 eV, as often high as low. MgO's was about 3 eV too low, and that of an oxide of Al and Ti 1.5 eV too high. So a change in the barrier for electrons between insulators was no better than predicting none.", "caveats": ["By our own rule, a cell is partly crystallised if its cations' strongest Bragg peak is over half a perfect crystal's. Glassy ones have 0.15 to 0.4 of it, and some lie between.", "The hybrid's gaps of these glasses can miss those of real films by about 2 eV either way. Silica's is 9.9 eV against a measured 8.9 (Afanas'ev and Stesmans, 2000), and MgO's barriers on GaN are 2.3 eV for holes and 0.1 for electrons, against a measured 1.2 and 2.8 (Supardan and colleagues, 2019)."], "quench_ps": 13.8, "partly_crystallised": false, "density_g_cm3": 9.263, "optical_permittivity_zz": 3.818, "gap_ev": {"r2scan": 4.262, "hse06": 5.398, "dielectric_dependent_pbe0": 6.253, "dielectric_dependent_pbe0_with_vibrations": 6.05}, "cations": {"Hf": {"anions_around": 6.2, "median_bond_angstrom": 2.105}, "Lu": {"anions_around": 6.409, "median_bond_angstrom": 2.233}}, "largest_force_left_ev_angstrom": 0.013, "structure_from_learned_potential": {"lattice_angstrom": [[11.055, 0.0, 0.0], [0.0, 11.055, 0.0], [0.0, 0.0, 11.055]], "sites_fractional": [["Hf", 0.1288, 0.3087, 0.0485], ["O", 0.1394, 0.1022, 0.4942], ["O", 0.0266, 0.7148, 0.2918], ["Lu", 0.5336, 0.5282, 0.7893], ["Hf", 0.3248, 0.0774, 0.2117], ["Lu", 0.3478, 0.4158, 0.2522], ["Lu", 0.1734, 0.1315, 0.7818], ["Lu", 0.9955, 0.7465, 0.6872], ["O", 0.2181, 0.5487, 0.5819], ["O", 0.6062, 0.0102, 0.5865], ["O", 0.7001, 0.5493, 0.4683], ["Lu", 0.7568, 0.7441, 0.8832], ["O", 0.2923, 0.7175, 0.836], ["O", 0.8833, 0.1626, 0.4553], ["O", 0.4266, 0.7405, 0.4194], ["Lu", 0.9522, 0.6799, 0.1204], ["Lu", 0.3067, 0.221, 0.493], ["O", 0.8726, 0.8539, 0.5927], ["Hf", 0.2406, 0.4184, 0.7101], ["Lu", 0.807, 0.9823, 0.7168], ["O", 0.5367, 0.1475, 0.8643], ["O", 0.25, 0.5869, 0.2959], ["O", 0.1645, 0.8261, 0.6311], ["O", 0.6735, 0.815, 0.4157], ["Lu", 0.326, 0.7014, 0.6395], ["Hf", 0.958, 0.2311, 0.6178], ["O", 0.3574, 0.4798, 0.8434], ["O", 0.9646, 0.8863, 0.1034], ["Lu", 0.6069, 0.6493, 0.3258], ["Hf", 0.6217, 0.0264, 0.9847], ["Hf", 0.2633, 0.8419, 0.9702], ["O", 0.3705, 0.0116, 0.399], ["Lu", 0.5844, 0.214, 0.2401], ["O", 0.6557, 0.4159, 0.678], ["Hf", 0.0623, 0.9074, 0.2598], ["Hf", 0.6677, 0.45, 0.0679], ["O", 0.5813, 0.3906, 0.9152], ["Hf", 0.5476, 0.444, 0.5215], ["O", 0.9044, 0.9338, 0.3371], ["O", 0.9098, 0.856, 0.8347], ["Hf", 0.2378, 0.954, 0.5289], ["O", 0.9901, 0.0862, 0.7315], ["O", 0.3938, 0.2239, 0.3132], ["O", 0.443, 0.9003, 0.9473], ["O", 0.6793, 0.8562, 0.0464], ["Lu", 0.8369, 0.4961, 0.592], ["Lu", 0.7087, 0.2738, 0.8097], ["O", 0.653, 0.9186, 0.8175], ["O", 0.7867, 0.0983, 0.9135], ["O", 0.5816, 0.6716, 0.8952], ["O", 0.0569, 0.4856, 0.0282], ["O", 0.788, 0.7141, 0.2417], ["Lu", 0.0449, 0.2236, 0.3547], ["O", 0.1688, 0.9772, 0.9017], ["O", 0.1403, 0.28, 0.6492], ["Lu", 0.484, 0.9916, 0.7419], ["Hf", 0.5202, 0.9044, 0.4497], ["O", 0.2786, 0.4352, 0.0667], ["O", 0.1343, 0.0765, 0.2538], ["O", 0.8042, 0.3577, 0.9598], ["O", 0.9729, 0.3793, 0.4917], ["O", 0.2724, 0.2058, 0.0962], ["O", 0.7217, 0.0871, 0.1362], ["O", 0.5064, 0.3565, 0.1302], ["O", 0.3171, 0.0826, 0.6599], ["O", 0.772, 0.1678, 0.6576], ["Lu", 0.1089, 0.5291, 0.4272], ["O", 0.1971, 0.8468, 0.3808], ["Hf", 0.521, 0.7487, 0.0518], ["Hf", 0.7068, 0.1357, 0.4874], ["O", 0.4857, 0.085, 0.117], ["Hf", 0.2177, 0.5731, 0.9558], ["O", 0.4816, 0.5881, 0.6195], ["Lu", 0.8534, 0.2209, 0.0817], ["O", 0.6154, 0.2784, 0.4451], ["O", 0.0063, 0.2919, 0.1829], ["O", 0.3912, 0.3544, 0.6041], ["Lu", 0.9794, 0.9962, 0.9433], ["O", 0.3467, 0.6918, 0.0767], ["O", 0.2594, 0.9002, 0.1561], ["Lu", 0.9291, 0.4854, 0.8784], ["O", 0.8929, 0.3577, 0.7302], ["O", 0.4861, 0.4911, 0.36], ["O", 0.5866, 0.5976, 0.136], ["O", 0.2316, 0.2889, 0.8711], ["O", 0.5058, 0.8166, 0.2257], ["O", 0.7347, 0.336, 0.1882], ["O", 0.1194, 0.7215, 0.0064], ["Hf", 0.3189, 0.75, 0.2737], ["O", 0.1983, 0.3483, 0.3791], ["O", 0.9675, 0.6283, 0.5298], ["Lu", 0.7343, 0.9092, 0.2348], ["O", 0.6274, 0.0396, 0.3518], ["O", 0.8506, 0.6175, 0.7548], ["O", 0.1166, 0.5253, 0.8045], ["Lu", 0.8684, 0.757, 0.4212], ["O", 0.8146, 0.596, 0.0036], ["O", 0.4087, 0.8751, 0.6033], ["Lu", 0.4092, 0.3041, 0.9685], ["O", 0.0219, 0.1872, 0.9677]]}, "structure_after_r2scan": {"lattice_angstrom": [[10.865, 0.045, 0.424], [0.045, 11.037, -0.05], [0.424, -0.05, 11.281]], "sites_fractional": [["Hf", 0.1331, 0.31, 0.0477], ["O", 0.1274, 0.1173, 0.503], ["O", 0.0305, 0.7228, 0.2805], ["Lu", 0.5413, 0.5349, 0.7851], ["Hf", 0.3216, 0.0798, 0.2127], ["Lu", 0.3552, 0.4177, 0.2486], ["Lu", 0.1669, 0.1394, 0.7923], ["Lu", 0.9929, 0.7394, 0.6761], ["O", 0.2197, 0.5492, 0.5865], ["O", 0.6028, 0.0135, 0.5863], ["O", 0.7071, 0.5509, 0.4642], ["Lu", 0.7584, 0.7412, 0.8859], ["O", 0.302, 0.7203, 0.8362], ["O", 0.89, 0.163, 0.4494], ["O", 0.4063, 0.7483, 0.4305], ["Lu", 0.952, 0.6719, 0.1201], ["Lu", 0.3047, 0.2234, 0.4938], ["O", 0.871, 0.849, 0.5901], ["Hf", 0.2481, 0.4215, 0.7122], ["Lu", 0.8123, 0.9816, 0.7172], ["O", 0.5346, 0.1495, 0.869], ["O", 0.2568, 0.5888, 0.3016], ["O", 0.163, 0.8246, 0.6315], ["O", 0.6625, 0.8093, 0.4166], ["Lu", 0.3293, 0.7053, 0.6364], ["Hf", 0.9691, 0.221, 0.6103], ["O", 0.3635, 0.4781, 0.8422], ["O", 0.9479, 0.8942, 0.1104], ["Lu", 0.6017, 0.6468, 0.3255], ["Hf", 0.6196, 0.0232, 0.9843], ["Hf", 0.2643, 0.8439, 0.9707], ["O", 0.3636, 0.0161, 0.4067], ["Lu", 0.5879, 0.2099, 0.243], ["O", 0.6575, 0.408, 0.6693], ["Hf", 0.0552, 0.9098, 0.2585], ["Hf", 0.6662, 0.4495, 0.0642], ["O", 0.5883, 0.3992, 0.9097], ["Hf", 0.5541, 0.4396, 0.518], ["O", 0.8922, 0.931, 0.3444], ["O", 0.9138, 0.8521, 0.8289], ["Hf", 0.2251, 0.9628, 0.5351], ["O", 0.9946, 0.0828, 0.7293], ["O", 0.3928, 0.222, 0.3096], ["O", 0.4444, 0.9027, 0.9558], ["O", 0.6786, 0.8554, 0.0448], ["Lu", 0.8367, 0.4885, 0.5906], ["Lu", 0.7171, 0.2721, 0.8072], ["O", 0.6508, 0.9185, 0.8161], ["O", 0.7888, 0.0954, 0.9078], ["O", 0.5808, 0.6708, 0.9014], ["O", 0.0549, 0.4859, 0.0268], ["O", 0.7856, 0.709, 0.2406], ["Lu", 0.0452, 0.2356, 0.3478], ["O", 0.171, 0.9757, 0.8994], ["O", 0.1437, 0.2879, 0.6579], ["Lu", 0.4824, 0.9945, 0.7457], ["Hf", 0.5142, 0.9099, 0.4553], ["O", 0.2788, 0.4382, 0.0697], ["O", 0.1301, 0.0795, 0.261], ["O", 0.8081, 0.3539, 0.9562], ["O", 0.979, 0.3761, 0.4926], ["O", 0.2758, 0.2047, 0.0959], ["O", 0.7255, 0.0861, 0.1319], ["O", 0.5094, 0.3471, 0.1226], ["O", 0.3091, 0.0867, 0.6586], ["O", 0.777, 0.162, 0.6513], ["Lu", 0.1205, 0.5244, 0.438], ["O", 0.1803, 0.8623, 0.3871], ["Hf", 0.5152, 0.7472, 0.0583], ["Hf", 0.7126, 0.1295, 0.4842], ["O", 0.4901, 0.0767, 0.1232], ["Hf", 0.2224, 0.5756, 0.9573], ["O", 0.4854, 0.5861, 0.6194], ["Lu", 0.8551, 0.2227, 0.0776], ["O", 0.6207, 0.2718, 0.4421], ["O", 0.0017, 0.2913, 0.1806], ["O", 0.3946, 0.3526, 0.598], ["Lu", 0.9741, 0.987, 0.9434], ["O", 0.3397, 0.691, 0.0726], ["O", 0.2531, 0.9008, 0.1585], ["Lu", 0.9346, 0.4835, 0.8722], ["O", 0.897, 0.353, 0.7272], ["O", 0.4916, 0.4819, 0.362], ["O", 0.5786, 0.5955, 0.1394], ["O", 0.2341, 0.2954, 0.8747], ["O", 0.4933, 0.8107, 0.2309], ["O", 0.7327, 0.3427, 0.1848], ["O", 0.1156, 0.7258, 0.0064], ["Hf", 0.3077, 0.7581, 0.2847], ["O", 0.2036, 0.3508, 0.3771], ["O", 0.9658, 0.6258, 0.5222], ["Lu", 0.7434, 0.9087, 0.2269], ["O", 0.6304, 0.0383, 0.3519], ["O", 0.8474, 0.6097, 0.7533], ["O", 0.1228, 0.5337, 0.8084], ["Lu", 0.858, 0.7498, 0.4211], ["O", 0.816, 0.5965, 0.0009], ["O", 0.4078, 0.8811, 0.6124], ["Lu", 0.4157, 0.3054, 0.9631], ["O", 0.0299, 0.1806, 0.968]]}, "run_times": ["r²SCAN and HSE06 on the channel's crystal in our DFT code (4 atoms): 11 s on 16 vCPUs (Intel Xeon).", "melt, quench and vibrations of the glass with PET-MAD, 6 runs (100 atoms): 802 to 2,459 s each on 4 vCPUs (AMD EPYC, Intel Xeon).", "r²SCAN relaxation of the glass in our DFT code, 6 runs (100 atoms): 133 to 965 s each on 16 vCPUs (AMD EPYC, Intel Xeon).", "levels of the glass in our DFT code, once with HSE06 and twice with dielectric-dependent PBE0, 6 runs (100 atoms): 491 to 914 s each on 16 vCPUs (AMD EPYC).", "melt and quench of the insulator on the channel with PET-MAD, 10 runs (285 atoms): 1,176 to 3,725 s each on 16 vCPUs (AMD EPYC, Intel Xeon).", "r²SCAN relaxation of the stack in our DFT code, 10 runs (375 atoms): 430 to 641 s each on 16 vCPUs (AMD EPYC, Intel Xeon)."]}